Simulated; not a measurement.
{"formula": "Na2H2P2O7·6H2O", "space_group": "C2/c", "property": "band gap under pressure", "method": {"name": "r²SCAN+rVV10, from cells of slightly less and more volume with the shape and atoms relaxed, at 0 K", "program": "dft", "known_error": "In our tests of r²SCAN on nine mostly stiff crystals without moments, the gap's dE/d ln V was on average 1.0 eV from the measured one and its dE/dP 7 meV per GPa, though a soft crystal's error per GPa can be many times that."}, "notes": ["Its molecules, chains or layers are only weakly bound to one another, so the modulus, and any slope per GPa, is rough.", "The remaining notes are on the crystal's structure and ground state.", "The gap in r²SCAN+rVV10 is typically 20 to 30% too narrow, by our tests."], "values": {"gap_slope_with_pressure_meV_per_GPa": 140, "gap_slope_with_log_volume_eV": -4.31, "least_direct_gap_slope_with_log_volume_eV": -4.31, "hydrostatic_bulk_modulus_GPa": 30.7}, "structure": {"cell": {"a": 13.878, "b": 6.814, "c": 13.16, "beta": 117.34}, "sites": [["Na", "8f", 0.2369, 0.3805, 0.2306], ["H", "8f", -0.0029, 0.4873, 0.8861], ["H", "8f", 0.0304, 0.1866, 0.6564], ["H", "8f", 0.0564, 0.3312, 0.98], ["H", "8f", 0.1599, 0.3804, 0.8776], ["H", "8f", 0.1782, 0.2684, 0.5554], ["H", "8f", 0.2126, 0.123, 0.4024], ["H", "8f", 0.217, 0.0718, 0.0674], ["P", "8f", 0.003, 0.1314, 0.1394], ["O", "4e", 0, 0.2258, 0.25], ["O", "8f", 0.0379, 0.3638, 0.8997], ["O", "8f", 0.0622, 0.285, 0.1077], ["O", "8f", 0.074, 0.0586, 0.6848], ["O", "8f", 0.1107, 0.0826, 0.4477], ["O", "8f", 0.2223, 0.3834, 0.862], ["O", "8f", 0.2291, 0.3506, 0.618]], "relaxed_in": "r²SCAN+rVV10", "starting_structure": "a measured one from the Crystallography Open Database"}, "ground_state": {"method": "r²SCAN+rVV10", "program": "dft", "energy_above_hull_meV_per_atom": 3, "band_gap_eV": 6.02, "magnetic_order": "none"}, "notes_on_the_results": {"notes": ["With 2% less and more volume (steps of 0.02 in ln V), and the shape and atoms relaxed, the pressure changes by +0.65 and −0.58 GPa, which is a bulk modulus of 30.7 GPa. Each 1% of volume changes a by 0.27%, b by 0.32% and c by 0.42%, and the angles too.", "The r²SCAN+rVV10 gap changes by +87 meV when squeezed and by −85 meV when stretched, so dE/d ln V is −4.31 eV and dE/dP is 140.4 meV per GPa.", "The gap stays direct, so the least direct gap has nearly the same slope."]}, "run_times": {"this_property": ["r²SCAN+rVV10 relaxation in a fixed cell, 7 runs (62 atoms, 81 k-points): from 18 s (1 step) to 61 s (7 steps) on 16 vCPUs (AMD EPYC), summing to 5.3 min.", "r²SCAN+rVV10 single point with band energies, 3 runs (62 atoms, 25 k-points, bands at 32 k-points): 14 to 15 s each on 16 vCPUs (AMD EPYC), summing to 44 s.", "Together these used 96 vCPU-minutes."]}}